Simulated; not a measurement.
{"series": "TiF4* → TiF3* + F* on γ-TiAl(110)", "what_changes": "the layer that covers the face", "about": "These values are gathered from the members' own records, and the series may have further members that aren't given here. A pair of members is compared in the methods that have both. The methods disagree on it if two put it in opposite orders, each by more than any stated margin, and it's otherwise too close to tell if one is within that margin. Signs are counted likewise. A percentage is null where the mean size is within the margin. Agreement between methods doesn't show that they're right.", "quantities": [{"quantity": "the top above the free molecule, in eV", "methods_and_checks": ["Plane-wave PAW DFT. rev-vdW-DF2 made the structures and vibrations, from starts that learned potentials proposed, and r²SCAN+rVV10, optB88-vdW and RPBE are single points on those structures. optB88-vdW is close kin to rev-vdW-DF2, so their agreement shows little. RPBE has no dispersion, so it binds large fragments too weakly, to the slab and to each other. A star marks what is adsorbed. Energies are electronic, with no zero-point energy unless they say so. PET-MAD ran with D3 dispersion. A covered cell keeps its whole layer, and no barrier to getting through that is counted. Against 15 barriers of small molecules on Ru, Rh, Ir and NiAl, derived from measurements (three are those of functionals that match molecular beams, one of them RPBE), the mean absolute error was 0.41 eV (46% of the mean size) in rev-vdW-DF2, 0.50 (55%) in r²SCAN+rVV10, 0.35 (39%) in optB88-vdW and 0.16 (18%) in RPBE. On average rev-vdW-DF2 put the 7 from the gas 0.56 eV (77%) too low, the 5 splittings on the surface 0.29 eV (31%) too low and the 3 recombinations 0.28 eV (22%) too high. In rev-vdW-DF2, 29 differences between them of over 0.2 eV (0.87 on average) were 58% off, and 86% had the right sign. So rev-vdW-DF2 missed our pass mark (0.2 eV and 25%, with differences under 50% off and 85% right in sign). RPBE met it. Trends between faces are barely tested. No measured case had a halogen, a precursor or a large ligand, or was on Mo or a silicide. That check is of clean faces. Among spectators only two values were checked, water's binding among O on Ru and CO's barrier to burning among O on Rh (with 0.44 of a layer, against the measured 0.5), and the mean absolute error was 0.18 eV (20% of the mean size) in rev-vdW-DF2, 0.33 (37%) in r²SCAN+rVV10, 0.18 (21%) in optB88-vdW and 0.27 (30%) in RPBE. These are too few for a pass."], "members": [{"member": "none", "rev-vdW-DF2": -1.44, "r²SCAN+rVV10": -1.65, "optB88-vdW": -1.58, "RPBE": -0.49}, {"member": "CH3CH(CH2)CH3*, 5 in the cell, or 3.7 a nm² (CH3CH(CH2)CH3 is isobutyl, C4H9)", "note": "Its own record lists doubts.", "rev-vdW-DF2": -0.95, "r²SCAN+rVV10": -1.39, "optB88-vdW": -1.18, "RPBE": 0.92}, {"member": "C2H5*, 9 in the cell, or 6.6 a nm²", "note": "Its own record lists doubts. ", "rev-vdW-DF2": 0.06, "r²SCAN+rVV10": -0.43, "optB88-vdW": -0.04, "RPBE": 1.64}, {"member": "CH3*, 12 in the cell, or 8.8 a nm²", "note": "Its own record lists doubts. ", "rev-vdW-DF2": -0.41, "r²SCAN+rVV10": -1.11, "optB88-vdW": -0.33, "RPBE": 1.82}, {"member": "H*, 12 in the cell, or 8.8 a nm²", "rev-vdW-DF2": -1.34, "r²SCAN+rVV10": -1.5, "optB88-vdW": -1.69, "RPBE": -0.68}, {"member": "Al*, 24 in the cell, or 17.5 a nm²", "note": "Its own record lists doubts.", "rev-vdW-DF2": -0.88, "r²SCAN+rVV10": -1.16, "optB88-vdW": -1.03, "RPBE": 0.05}, {"member": "Ti*, 26 in the cell, or 19.0 a nm²", "note": "Its own record lists doubts. ", "r²SCAN+rVV10": -6.54, "optB88-vdW": -5.91, "RPBE": -4.46}]}]}